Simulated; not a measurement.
{"step": "cyclo[C(CHCH)CCHCHCH]* → cyclo[C(CCH)CCHCHCH]* + H*", "face": "Ir(211)", "about": "Part of a network of reactions for the thermal atomic layer deposition of Ir on itself. The slab was cut from the crystal at rev-vdW-DF2's lattice (a = 3.859 Å), and is 8.5 Å thick, with its lowest 50% of atoms held. It has (111) terraces three atoms wide, between (100) steps. In rev-vdW-DF2's tests of this slab with Cl, CO and an adatom, a finer k-mesh than the energies' moved an energy of adsorption by up to 0.008 eV (0.4%), a wider cell (where the site was the same) by 0.009 eV (0.5%), and more held layers by 0.02 eV (1.2%), where the percentages are of those energies' mean size.", "method": "Plane-wave PAW DFT in our DFT code. rev-vdW-DF2 made the structures and vibrations, from starts that learned potentials proposed, and r²SCAN+rVV10, optB88-vdW and RPBE are single points on those structures. optB88-vdW is close kin to rev-vdW-DF2, so their agreement shows little, and RPBE has no dispersion, so it binds large fragments too weakly. A star marks what is adsorbed. Each fragment is alone in its cell on a clean face, where a film that grows is crowded and rough. Energies are electronic, with no zero-point energy unless they say so. The slab is Ir72, with its lowest 36 atoms held, in a cell of 1.09 nm² by 25 Å, with a dipole correction. Its k-mesh is 2×2 shifted for structures and 3×3 shifted for energies, which are extrapolated from a Gaussian smearing of 0.2 eV. Each energy had a search for lower electronic states. rev-vdW-DF2's also tested for a magnet, and the other methods have spin only where it found one. Wavenumbers are with the slab held still, so by the reduced mass the stretch of a bond to one of its atoms is too low, by up to about half where that atom is much the lighter. Reactants and products are each at their lowest found, and apart, from runs that aren't among those timed here. Atoms count as bonded within 1.22 times the sum of their covalent radii plus 0.1 Å, and hollows of different stacking aren't told apart.", "search": "The learned potential PET-MAD began 18 scans and 40 guesses with the bonds half made, and refined the lowest, which it also tried at 24 other places. Another learned potential climbed from 32 copies of the lowest tops. DFT tried 2 of the lowest paths, and a lower one may exist. Moves between sites and conformers are taken to be faster than the step. One calculator jumped between all these structures, which is the likely cause of any warning on its trajectory's energy.", "known_errors": ["Against 15 barriers of small molecules on Ru, Rh, Ir and NiAl, derived from measurements (three are those of functionals that match molecular beams, one of them RPBE), the mean absolute error was 0.41 eV (46% of the mean size) in rev-vdW-DF2, 0.50 (55%) in r²SCAN+rVV10, 0.35 (39%) in optB88-vdW and 0.16 (18%) in RPBE. On average rev-vdW-DF2 put the 7 from the gas 0.56 eV (77%) too low, the 5 splittings on the surface 0.29 eV (31%) too low and the 3 recombinations 0.28 eV (22%) too high. In rev-vdW-DF2, 29 differences between them of over 0.2 eV (0.87 on average) were 58% off, and 86% had the right sign. So rev-vdW-DF2 missed our pass mark (0.2 eV and 25%, with differences under 50% off and 85% right in sign). RPBE met it. Trends between faces are barely tested. No measured case had a halogen, a precursor or a large ligand, or was on Mo or a silicide.", "A random 162 steps were searched again on PET-MAD alone, about three times as hard and from another seed. In rev-vdW-DF2 its top was over 0.1 eV lower (about 14% of a typical barrier) in 24, and that much higher in 11. Only 10 of the lower ones were converged saddles that lead to the products, and those were at most 0.5 eV lower.", "As a test of the program alone, VASP made r²SCAN+rVV10 single points on the same structures for 1099 steps of smaller fragments without spin. Its barriers differed from our DFT code's by a mean 0.004 eV (0.6% of their mean size), and by at most 0.03."], "outcome": "The top is a saddle that was converged on DFT's forces, with a negative curvature along its mode. DFT relaxations from its two sides gave the structures before and after it. Those could stop at 0.05 eV/Å, so either may be a shelf and no true minimum.", "top_above_the_reactants_eV": {"rev-vdW-DF2": 0.65, "r²SCAN+rVV10": 0.59, "optB88-vdW": 0.75, "RPBE": 0.71, "range": "0.16 eV, 24% of their mean size (0.16 eV without RPBE)"}, "reaction_energy_eV": {"rev-vdW-DF2": -0.34, "r²SCAN+rVV10": -0.49, "optB88-vdW": -0.25, "RPBE": -0.3, "range": "0.24 eV, 70% of their mean size (0.24 eV without RPBE)", "signs": "agree"}, "rates": {"about": "By transition-state theory, at kT/h over the highest in free energy of the top and the two sides, with no tunnelling, diffusion or count of equivalent paths. Where two fragments meet, a constant is per site, and is to be multiplied by both coverages. The adsorbate's atoms vibrate harmonically on a rigid slab, with imaginary modes and those under 50 cm⁻¹ raised to that, which understates the entropy of what is loosely bound.", "°C": [200, 300, 400], "forward": {"rev-vdW-DF2_zero_point_change_to_the_top_eV": -0.14, "rev-vdW-DF2_prefactor_over_the_top_at_300_°C_per_s": "1.0e+13", "log10_rate_constant_per_s": {"rev-vdW-DF2": [7.4, 8.4, 9.2], "r²SCAN+rVV10": [8.1, 9.0, 9.7], "optB88-vdW": [6.4, 7.7, 8.5], "RPBE": [6.8, 8.0, 8.8], "range": [1.7, 1.3, 1.2], "range_without_RPBE": [1.7, 1.3, 1.2]}}, "backward": {"rev-vdW-DF2_zero_point_change_to_the_top_eV": -0.01, "rev-vdW-DF2_prefactor_over_the_top_at_300_°C_per_s": "9.0e+12", "log10_rate_constant_per_s": {"rev-vdW-DF2": [2.5, 4.3, 5.7], "r²SCAN+rVV10": [1.6, 3.6, 5.0], "optB88-vdW": [2.4, 4.3, 5.6], "RPBE": [2.3, 4.2, 5.5], "range": [0.9, 0.7, 0.7], "range_without_RPBE": [0.9, 0.7, 0.7]}}}, "in_rev-vdW-DF2": {"apart": {"cyclo[C(CHCH)CCHCHCH]*": "C to 2 Ir (×2); C to 1 Ir (×5)", "cyclo[C(CCH)CCHCHCH]*": "C to 2 Ir (×3); C to 1 Ir (×4)", "H*": "H to 2 Ir"}, "along_the_path": {"before": {"eV_against_the_top_on_the_structures_mesh": -0.63, "parting_C3–H4_Å": 1.1, "bonded": "C to 2 Ir (×2); C to 1 Ir (×5)"}, "top": {"eV_against_the_top_on_the_structures_mesh": 0.0, "parting_C3–H4_Å": 1.48, "bonded": "C to 2 Ir (×3); H to 1 Ir; C to 1 Ir (×4)"}, "after": {"eV_against_the_top_on_the_structures_mesh": -0.97, "parting_C3–H4_Å": 4.47, "bonded": "C to 2 Ir (×3); H to 2 Ir; C to 1 Ir (×4)"}}, "at_the_top": {"bonds_to_the_slab_Å": {"C1–Ir(s)": [2.08, 2.11], "C3–Ir(s)": [2.13, 2.31], "H4–Ir(s)": [1.68], "C5–Ir(s)": [2.32], "C6–Ir(s)": [2.0, 2.5], "C7–Ir(s)": [2.5], "C9–Ir(s)": [2.17], "C11–Ir(s)": [2.11]}, "own_bonds_Å": {"C1–C3": 1.47, "C3–C5": 1.44, "C5–C6": 1.47, "C6–C7": 1.45, "C7–C9": 1.46, "C5–C11": 1.48, "C9–C11": 1.49}, "bader_charge_e": -0.64, "bader_charges_e": {"C1": -0.23, "C3": -0.17, "C5": -0.07, "C6": -0.18, "C7": -0.1, "C9": -0.1, "C11": -0.1}, "work_function_eV": {"clean": 5.53, "with_it": 4.66}, "d_band_centre_of_the_bonded_atoms_when_clean_eV": -2.12, "largest_move_of_a_slab_atom_Å": 0.19, "wavenumbers_cm-1": "795i 151 202 247 316 351 391 420 447 511 557 590 626 651 705 765 781 790 826 873 895 931 1005 1033 1093 1114 1184 1199 1272 1285 1345 1834 2971 3031 3051 3100", "structure_Å": "C1 0.00 0.00 0.69; H2 -0.33 0.78 1.39; C3 1.46 -0.19 0.60; H4 2.18 1.00 1.09; C5 2.18 -1.39 0.96; C6 3.60 -1.60 0.64; C7 3.95 -2.91 1.16; H8 4.97 -3.22 1.37; C9 2.78 -3.52 1.78; H10 2.89 -4.17 2.66; C11 1.65 -2.56 1.68; H12 0.97 -2.42 2.53; Ir(s) -0.10 0.50 -1.36; Ir(s) -1.47 -1.32 0.02; Ir(s) 2.03 -1.28 -1.35; Ir(s) 2.40 1.34 -0.54; Ir(s) 4.18 -3.02 -1.33; Ir(s) 4.59 -0.41 -0.63; Ir(s) 2.66 -4.84 0.07; Ir(s) 0.51 -3.21 0.02"}}, "run_times": ["a search for a fragment's poses with the learned potential PET-MAD (84 atoms): 948 s on 16 vCPUs (Intel Xeon).", "a search for a step's saddles with the learned potential PET-MAD (84 atoms): 465 s on 16 vCPUs (AMD EPYC).", "rev-vdW-DF2 search for a saddle and its ends in our DFT code, with the learned potential PET-MAD choosing the steps (84 atoms): 877 s on 16 vCPUs (AMD EPYC).", "rev-vdW-DF2 relaxation of a slab in our DFT code (72 atoms): 37 s on 16 vCPUs (AMD EPYC).", "rev-vdW-DF2 single point on a slab in our DFT code, with a search for lower electronic states, 3 runs (72 to 84 atoms): 23 to 536 s each on 16 vCPUs (AMD EPYC).", "r²SCAN+rVV10 single point on a slab in our DFT code, with a search for lower electronic states, 2 runs (72 to 84 atoms): 120 to 213 s each on 16 vCPUs (AMD EPYC).", "optB88-vdW single point on a slab in our DFT code, with a search for lower electronic states, 2 runs (72 to 84 atoms): 48 to 75 s each on 16 vCPUs (AMD EPYC).", "RPBE single point on a slab in our DFT code, with a search for lower electronic states, 2 runs (72 to 84 atoms): 37 to 63 s each on 16 vCPUs (AMD EPYC, Intel Xeon).", "searches for saddles and their ends with a learned potential, and not DFT (84 atoms): 28 s on one shared H100.", "rev-vdW-DF2 force constants of an adsorbate by finite differences in our DFT code, 2 runs (84 atoms): 988 to 1,722 s each on 16 vCPUs (Intel Xeon)."]}